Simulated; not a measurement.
{"property": "core-level binding energies and their shifts (XPS)", "surface": "amorphous Al₂O₃ with 7.2 F per nm²", "species": "CHF3 (trifluoromethane), adsorbed whole. 1 of its F is bonded to 1 Al of the surface.", "structure_from": "r²SCAN+rVV10 in our DFT code relaxed it, after a search with a learned potential. It's the lowest structure found in which the adsorbate stays whole, and its reactions, which may lead lower, weren't searched for. In that functional it lies at -0.76 eV from the clean slab and the free adsorbate.", "series": ["Core levels after adsorption of the fluoromethanes on amorphous Al₂O₃ with 7.2 F per nm², changing the number of F", "Core levels after adsorption of compounds of C on amorphous Al₂O₃ with 7.2 F per nm², changing the ligands"], "slab": "The slab was cut from a glass that the learned potential PET-MAD-S 1.6 quenched from the melt, and that r²SCAN+rVV10 relaxed to zero stress. Its lower part is held, and carries three split water molecules. That potential placed the water, and annealed the slab, and r²SCAN+rVV10 then chose among several forms. The top's F atoms took the places of the hydroxyls from four split water molecules. Here its cell has 36 Al, 53 O, 11 F, 7 H and C in all, on 1.11 nm², which makes 0.90 of the added species per nm². This is one patch of 1.1 nm² of one glass, whose sites differ from each other and from other patches'. The clean face is metastable, as a rearranged form of a slab of 103 atoms lies about 1.2 eV lower in r²SCAN+rVV10.", "definition": "A binding energy is the energy that takes one electron out of that atom's core shell, with the other electrons relaxed and the nuclei held, as in the main line of an X-ray photoelectron spectrum (XPS). It counts from the clean face's vacuum level, with the substrate's own lines held where they are on the clean face, as spectra are aligned in practice. A measured spectrum counts from the sample's Fermi level, and so lies several eV lower, so it's the distances between the lines here, the substrate's included, that compare with one. A shift is this line less the other, so that a positive one is a higher binding energy. Its initial-state part is the change in the depth of the shell's Kohn–Sham level without a hole, and its final-state part is the rest, which is negative where the hole is better screened. Satellites, multiplets and vibrations are left out.", "method": "Plane-wave PAW DFT in VASP 6.6.1, in r²SCAN, HSE06 and PBEsol, all on that one structure, with a cutoff of 450 eV, real-space projectors, Gaussian smearing of 0.05 eV, the Γ point, and the Coulomb kernel cut off across the vacuum. The PAW files are Al_GW, O, F, H and C. Each energy is the difference of two self-consistent total energies, with and without the hole (ΔSCF). The hole is spherical and has no spin, and the rest of the core is frozen. The runs have no spin. The electron leaves the slab. Our own classical correction turns the thin slab, with a hole in every cell, into a thick solid with one hole. It treats the hole as a charge in a layered dielectric (after Komsa and Pasquarello, Phys. Rev. Lett. 110, 095505, 2013), whose permittivity is the slab's own answer to a field in r²SCAN. With a hole the bands' fillings are held, with few or no empty bands, so VASP's warnings of too few bands and of their order are expected. The energy is minimised until a step gains under 3 meV, or for at most 16 steps (twice, if those still gain over 30), in PBEsol from the ground state's orbitals, and then in each other functional from the last one's. That aims at the state which grows out of the ground state, though where the hole pulls an empty level down, electrons can drift into it. Charges are Bader's, from critic2, and count the hole's own. They're only a rough guide to a shift, since a hole makes its atom's basin swell, and the border between two atoms of one element moves easily. So a species' gain of Bader electrons overstates what the hole draws from the slab, most of all where its atom is bonded to the surface. A bond here is a distance within about 0.4 Å of the sum of two covalent radii.", "scale": "The calculation gives only differences, so each functional is made to match one measured line of each element, which no shift depends on: F 1s at 694.31 eV in HF gas (as given by Beach, 1985); C 1s at 290.84 eV in CH4 gas (as given by Wang and Chong, 2025); Al 2p3/2 at 72.7 eV from the Fermi level in aluminium (as given by Preobrajenski et al., 2021), with HSE06 made to match r²SCAN on AlCl3 gas instead; O 1s at 539.9 eV in H2O gas (as given by Ozaki et al., 2016). ", "known_errors": "Our lab check was on OH, water and small molecules on oxides, half of them on TiO₂. r²SCAN missed 14 measured shifts between two lines of one element in one sample by 0.30 eV on average, or 11% of their mean size (HSE06 by 0.31 eV and PBEsol by 0.29 eV), and by 1.1 at most, and had the right sign in 14 of the 14 of 0.2 eV or more. It missed 4 distances between lines of unlike elements by 0.34 eV on average, or 0.16% (HSE06 by 0.26 eV and PBEsol by 0.53 eV), and by 0.5 at most. That met our own marks. It had no case like this one, with such a species on this sort of substrate, so these values' errors may be larger. The scale of Al is set in a metallic crystal, and carries over to other materials less well. On such scales r²SCAN's binding energies of gases were off from measurements by -0.1 to +0.1 eV for Sn, -1.2 to -0.3 eV for Ti, -1.1 to -0.3 eV for Cr, +0.3 to +0.4 eV for Fe and +0.2 to +0.9 eV for Co (at most 0.3%), and no other element was tested. A distance between such a line and another element's has that error too, and shifts between like compounds should be surer. On the molecules by which we chose the PAW files, r²SCAN's shifts differed on average from those of all-electron PySCF, whose whole core relaxes, by 0.03 eV for F (3%; 8 molecules; 0.01 eV in the final-state part alone), 0.05 eV for C (1%; 10 molecules; 0.03 eV in the final-state part alone), 0.15 eV for Al (6%; 6 molecules; 0.09 eV in the final-state part alone) and 0.03 eV for O (2%; 8 molecules; 0.05 eV in the final-state part alone). In tests on a few insulators and semiconductors, a line moved by 0.03 eV on average and 0.16 at most with the holes twice as far apart, at the same coverage (21 holes, in PBEsol); by 0.03 eV on average and 0.10 at most with a thicker slab (9 holes, in PBEsol); by 0.01 eV on average and 0.08 at most with a finer k-mesh (15 holes, in PBEsol); by 0.03 eV on average and 0.13 at most with a cutoff of 600 eV and exact projectors (9 holes, in r²SCAN). Between our thin slabs of one compound, the distance of the substrate's own lines from each other varies by up to about 0.4 eV (0.7 in SrTiO₃). No shift of a surface species from a free molecule was checked against measurements, and such a one also has the error of the face's vacuum level. The lines are for this coverage, and include the field of the species in the other cells. In three PBEsol tests outside metals, a quarter of the coverage moved a line by 0.14 to 0.37 eV, or 14 to 27% of the species' change to the vacuum level. A line also depends on its structure: bonds 0.02 Å shorter moved one molecule's Hf 4f by 0.22 eV.", "substrate": {"about": "Its own lines are of a hole on one atom near the clean slab's middle, which is only 5 Å under its outermost atoms, moved by their initial-state shifts to the mean of that element's atoms there.", "binding_energy_eV": {"Al 2p3/2": {"r²SCAN": 81.18, "HSE06": 81.2, "PBEsol": 80.92}, "O 1s": {"r²SCAN": 537.72, "HSE06": 537.72, "PBEsol": 537.74}}, "standard_deviation_of_those_atoms'_levels_in_r²SCAN_eV": {"Al": 0.41, "O": 0.36}, "electronic_permittivity_in_the_slab's_middle_in_r²SCAN": 2.7, "change_of_the_vacuum_level_from_the_clean_face's_in_r²SCAN_eV": -0.3}, "lines": [{"line": "F 1s", "atom": "F1", "which_is": "F in CHF3, bonded to C, and to Al of the surface", "atoms_like_it_with_itself": 1, "bond_lengths_ang": {"C": [1.45], "surface Al": [2.02]}, "height_over_the_clean_face's_outermost_heavy_atom_ang": 0.1, "binding_energy_eV": {"r²SCAN": 694.93, "HSE06": 694.92, "PBEsol": 694.82}, "shifts": [{"from": "free CHF3's F bonded to C", "eV": {"r²SCAN": 0.37, "HSE06": 0.36, "PBEsol": 0.27}, "initial-state_part_in_r²SCAN_eV": 1.95, "final-state_part_in_r²SCAN_eV": -1.58}], "in_r²SCAN": {"bader_charge_without_and_with_the_hole_e": [-0.69, 0.03], "species'_gain_of_bader_electrons_with_the_hole": 0.08, "correction_for_the_hole's_images_already_included_eV": 3.02}}, {"line": "C 1s", "atom": "C2", "which_is": "C in CHF3, bonded to H and 3 F", "atoms_like_it_with_itself": 1, "bond_lengths_ang": {"H": [1.09], "F": [1.31, 1.32, 1.45]}, "height_over_the_clean_face's_outermost_heavy_atom_ang": 0.7, "doubt": "Its energy was slow to settle, probably as electrons drifted into a level that the hole pulls down. So every functional's value may include some or all of that transfer, and a measured line may be split, or lie higher. ", "binding_energy_eV": {"r²SCAN": 299.3, "HSE06": 299.57, "PBEsol": 298.98}, "shifts": [{"from": "free CHF3's C bonded to H and 3 F", "eV": {"r²SCAN": 0.23, "HSE06": 0.32, "PBEsol": 0.12}, "initial-state_part_in_r²SCAN_eV": 1.36, "final-state_part_in_r²SCAN_eV": -1.13}], "in_r²SCAN": {"bader_charge_without_and_with_the_hole_e": [1.75, 0.87], "species'_gain_of_bader_electrons_with_the_hole": 0.13, "correction_for_the_hole's_images_already_included_eV": 3.07}}, {"line": "F 1s", "atom": "F3", "which_is": "F in CHF3, bonded to C", "atoms_like_it_with_itself": 2, "bond_lengths_ang": {"C": [1.31]}, "height_over_the_clean_face's_outermost_heavy_atom_ang": 1.9, "binding_energy_eV": {"r²SCAN": 695.3, "HSE06": 695.31, "PBEsol": 695.22}, "shifts": [{"from": "free CHF3's F bonded to C", "eV": {"r²SCAN": 0.74, "HSE06": 0.75, "PBEsol": 0.67}, "initial-state_part_in_r²SCAN_eV": 1.54, "final-state_part_in_r²SCAN_eV": -0.8}], "in_r²SCAN": {"bader_charge_without_and_with_the_hole_e": [-0.65, 0.09], "species'_gain_of_bader_electrons_with_the_hole": 0.06, "correction_for_the_hole's_images_already_included_eV": 3.21}}, {"line": "Al 2p3/2", "atom": "Al4", "which_is": "surface Al bonded to F and 4 O, and to F of the species", "atoms_like_it_with_itself": 1, "bond_lengths_ang": {"F": [1.82], "O": [1.82, 1.87, 1.91, 2.0], "species F": [2.02]}, "height_over_the_clean_face's_outermost_heavy_atom_ang": -1.8, "binding_energy_eV": {"r²SCAN": 82.17, "HSE06": 82.18, "PBEsol": 81.83}, "shifts": [{"from": "the substrate's own line", "eV": {"r²SCAN": 0.99, "HSE06": 0.98, "PBEsol": 0.91}, "initial-state_part_in_r²SCAN_eV": 0.76, "final-state_part_in_r²SCAN_eV": 0.23}], "in_r²SCAN": {"bader_charge_without_and_with_the_hole_e": [2.53, 3.0], "correction_for_the_hole's_images_already_included_eV": 2.69}}], "agreement_of_the_functionals": {"shifts_whose_sign_they_agree_on": 4, "shifts_whose_sign_they_disagree_on": 0, "their_mean_span": "0.11 eV, or 20% of the shifts' mean size"}, "clean_face's_top_atoms'_binding_energies_in_r²SCAN_eV": ["F bonded to 2 Al, 0.0 Å deep: 692.31", "F bonded to 2 Al, 1.3 Å deep: 693.33", "Al bonded to 2 F and 2 O, 1.0 Å deep: 81.18", "Al bonded to 2 F and 2 O, 2.4 Å deep: 81.94", "F bonded to Al, 0.5 Å deep: 690.53", "F bonded to Al, 1.5 Å deep: 691.86", "Al bonded to 2 F and 3 O, 1.5 Å deep: 81.08", "Al bonded to F and 4 O, 2.0 Å deep: 82.10", "Al bonded to 4 O and 2 F, 2.7 Å deep: 81.97", "Al bonded to 4 O, 2.9 Å deep: 80.53", "Al bonded to 4 O, 2.7 Å deep: 81.53"], "structure": {"about": "In Å, with z along the outward normal. The atoms with lines are numbered, and the rest of the species and the slab's nearest atoms follow.", "cell_ang": [[10.363, 0.0, 0.0], [-0.074, 10.699, 0.0], [0.0, 0.0, 24.0]], "atoms": ["F1 0.00 0.00 0.00", "C2 -0.28 1.29 0.60", "F3 0.07 1.15 1.86", "Al4 0.55 -0.24 -1.93", "H 0.29 2.05 0.07", "F -1.58 1.43 0.50", "F 1.88 0.85 -1.36", "O -0.95 -1.23 -2.21", "O 1.59 -1.79 -1.80", "O -0.64 1.18 -2.41", "O 1.48 0.01 -3.68", "F 1.07 3.95 -0.48", "Al -1.99 0.07 -2.83", "Al 2.43 -1.61 -3.49", "Al 2.85 1.07 -2.86", "Al -0.50 -2.72 -3.01", "Al -0.08 2.61 -3.27", "O 0.92 -2.64 -4.09", "O 3.79 -0.46 -2.74", "O 1.71 2.63 -3.27", "O -0.54 4.11 -2.53", "F -3.70 3.43 -1.56", "Al 0.71 5.21 -1.54", "Al 2.27 -3.27 -1.06"]}, "run_times": ["the ground state of a slab in VASP, in PBEsol and then r²SCAN and then HSE06, with its answer to a field (108 atoms): 944 s on 16 vCPUs (AMD EPYC).", "a core hole of a slab in VASP, in PBEsol and then r²SCAN and then HSE06, 4 runs (108 atoms): 413 to 495 s each on 16 vCPUs (AMD EPYC, Intel Xeon)."]}